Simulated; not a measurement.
{"formula": "Cu3MgO4", "space_group": "Pmm2", "property": "a calculation that gave no result", "of": {"calculation": "a switching path"}, "method": {"name": "a switching path, for the crystal as relaxed in r²SCAN", "program": "The DFT code for the ground state"}, "notes": ["The remaining notes are on the crystal's structure and ground state.", "r²SCAN can choose the wrong magnetic order, or give one to a crystal that really has none."], "caution": "The crystal's structure or ground state is in some doubt; see the notes after the results.", "structure": {"cell": {"a": 3.965, "b": 18.828, "c": 3.207}, "sites": [["Cu", "1a", 0, 0, 0], ["Cu", "2g", 0, 0.1687, 0.2012], ["Cu", "2g", 0, 0.3317, 0.202], ["Cu", "2h", 0.5, 0.0825, 0.5499], ["Cu", "2h", 0.5, 0.4184, 0.5324], ["Mg", "1b", 0, 0.5, 0.9875], ["Mg", "2h", 0.5, 0.2504, 0.7472], ["O", "1c", 0.5, 0, 0.9068], ["O", "1d", 0.5, 0.5, 0.8886], ["O", "2g", 0, 0.0791, 0.4934], ["O", "2g", 0, 0.2504, 0.8449], ["O", "2g", 0, 0.4236, 0.4761], ["O", "2h", 0.5, 0.1732, 0.2627], ["O", "2h", 0.5, 0.3266, 0.2584]], "relaxed_in": "r²SCAN", "starting_structure": "a calculated one from the Alexandria database"}, "ground_state": {"method": "r²SCAN", "program": "dft", "energy_above_hull_meV_per_atom": 56, "magnetic_order": "antiferromagnetic"}, "notes_on_the_results": {"notes": ["The polarisation would be the change from a reference, a non-polar structure halfway to the reversed crystal, and each one that DFT was given couldn't be relaxed, or changed too far as it relaxed. The search found only far references, which take a large shear, or a shift of over 1.2 Å for some atom or 0.56 Å as a root mean square. A real crystal may well not switch by so long a route. In r²SCAN the crystal's own gap is only 0.10 eV, under our limit of 0.15 eV, below which a Berry phase may not be converged.", "The remaining notes are on the crystal's structure and ground state.", "In its magnetic order, a distortion shifts atoms by up to 0.01 Å, which is averaged out in the structure that is given.", "Without a U, the gap in r²SCAN of a compound with moments on an open d shell can be several times too narrow."]}, "run_times": {"this_calculation": ["r²SCAN relaxation, 3 runs (48 atoms, spin-polarised): from 2.2 min (64 k-points, 6 steps) to 17 min (156 k-points, 24 steps) on 16 vCPUs (Intel Xeon), summing to 25 min.", "r²SCAN single point (48 atoms, 156 k-points, spin-polarised): 2.2 min on 16 vCPUs (Intel Xeon).", "Together these used 7.2 vCPU-hours."]}}